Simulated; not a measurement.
{"formula": "Ni14RhPt", "space_group": "Amm2", "property": "orbital make-up of the electronic states", "method": {"name": "r²SCAN, with Löwdin's projections of the states", "program": "our DFT code", "known_error": "In our tests on 61 crystals, our DFT code and VASP agreed within 0.05 eV on a centre and 1 point on a share nine times in ten, but another choice of orbitals often changes a share by 10 to 60% of itself, and typically moves a centre by 0.1 eV, or by 0.3 for an early metal's d and 0.7 for a metal's p."}, "notes": ["Our DFT code projects the states on free atoms' orbitals, made orthogonal by Löwdin's method, and our own script averages over energy, so counts and shares are approximate.", "A shell's centre is the mean energy of the middle 80% of its filled states, over all its element's atoms, and its marks are the means around their 10% and 90% points. Its count includes its share of the bonds, so a formally empty shell has one too.", "Energies are from the Fermi level, and states are counted down to −12 eV. A shell may have gaps between its marks, so its centre is a mean and needn't be a level. Weight in a distant band can pull a mark far out, and the centre too.", "Densities of states are of both spins, and are converged to about 5%, except beside narrow peaks and in dips. Those at the Fermi level are averaged over about 0.1 eV, so beside a steep edge they take in its tail.", "The rest of the states lies in shells that aren't named, such as most elements' outer s, or in no orbital, as between the atoms. Most metals' empty p shells aren't projected on, so their neighbours' counts and shares take in part of that weight.", "These states are calculated without spin–orbit coupling, which would split Pt 5d.", "The remaining notes are on the crystal's structure and ground state.", "r²SCAN can give a metal moments that are too large, or that the real one lacks, and can choose the wrong order."], "structure": {"cell": {"a": 8.174, "b": 5.077, "c": 8.647}, "sites": [["Ni", "2a", 0, 0, -0.0004], ["Ni", "2a", 0, 0, 0.5], ["Ni", "4c", 0.244, 0, 0.1656], ["Ni", "4c", 0.2452, 0, 0.6666], ["Ni", "4d", 0, 0.2497, 0.7496], ["Ni", "4e", 0.5, 0.2494, 0.5864], ["Ni", "8f", 0.2419, 0.2484, 0.9194], ["Rh", "2b", 0.5, 0, 0.8378], ["Pt", "2b", 0.5, 0, 0.3374]], "relaxed_in": "r²SCAN", "starting_structure": "a calculated one from the Alexandria database"}, "values": {"filled_shells": {"Ni 3d": {"electrons_per_atom": 8.8, "centre_eV": -2.28, "lower_mark_eV": -4.3, "upper_mark_eV": -0.7}, "Rh 4d": {"electrons_per_atom": 8.4, "centre_eV": -3.18, "lower_mark_eV": -5.8, "upper_mark_eV": -0.7}, "Pt 5d": {"electrons_per_atom": 9.0, "centre_eV": -4.34, "lower_mark_eV": -6.2, "upper_mark_eV": -1.1}}, "states_at_the_fermi_level_per_eV_per_atom": 1.07, "mean_states_per_eV_per_atom_in_ranges_from_the_fermi_level": {"−1.5 to 0 eV": 1.82, "−0.3 to 0 eV": 1.13, "0 to 0.3 eV": 0.93, "0 to 1.5 eV": 0.7}, "shares_at_the_fermi_level_percent": {"Ni 3d": 85, "Rh 4d": 5, "Pt 5d": 3, "the rest": 8}, "states_at_the_fermi_level_per_eV_per_atom_of_its_element": {"Ni 3d": 1.03, "Rh 4d": 0.83, "Pt 5d": 0.5}}, "ground_state": {"method": "r²SCAN", "program": "our DFT code", "energy_above_hull_meV_per_atom": 37, "magnetic_order": "ferromagnetic"}, "notes_on_the_results": {"notes": ["Within 1.5 eV of the Fermi level the density of states, per eV and atom and averaged over about 0.1 eV, is highest (2.93) at the lower end of that range. Within 1.5 eV of the Fermi level it is lowest (0.31) at the upper end of that range."]}, "run_times": {"this_property": ["Our DFT code, r²SCAN single point with density of states (16 atoms, 320 k-points, 1,800-point k-mesh for the density of states, spin-polarised): 3.0 min on 16 vCPUs (AMD EPYC)."]}}